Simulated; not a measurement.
{"formula": "KNaPuF6", "space_group": "P-31c", "property": "magnetic ordering temperature, exchange couplings and magnons", "method": {"name": "r²SCAN+U (U = 1 eV on Pu) fit to collinear orders' energies, with a classical Monte Carlo", "program": "The DFT code and UppASD 6.0.2", "known_error": "Our tests had too few crystals with such spins to give its error."}, "notes": ["These values belong to the calculated collinear order, which may well not be the real one, and another order would have others.", "The couplings are from the energies of collinear orders, with the relaxed crystal held. 10 runs were made, in cells of up to 36 atoms. The k-meshes have 16 to 48 points. The order's distortion, which is averaged out of the structure, is left out of these runs too. It lowers the calculated order, so the model can understate that order's stability and its ordering temperature.", "The remaining notes are on the crystal's structure and ground state.", "An order of f orbitals can distort a crystal far more here than it really does.", "With spin–orbit coupling a gap in r²SCAN+U is usually too narrow, so it needn't be nearer the real one than the gap without.", "r²SCAN+U can choose the wrong magnetic order, or give one to a crystal that really has none."], "caution": "Some of these results are doubtful; see the notes after them.", "values": {"curie_temperature_K": null}, "structure": {"cell": {"a": 6.025, "c": 10.626}, "sites": [["K", "2b", 0, 0, 0], ["Na", "2c", "1/3", "2/3", 0.25], ["Pu", "2d", "2/3", "1/3", 0.25], ["F", "12i", 0.0173, 0.3727, 0.6429]], "relaxed_in": "r²SCAN+U (U = 1 eV on Pu)", "starting_structure": "a calculated one from the Alexandria database"}, "ground_state": {"method": "r²SCAN+U", "program": "dft", "energy_above_hull_meV_per_atom": 99, "magnetic_order": "ferromagnetic", "kind_of_order_is_decided_in_this_method": false}, "notes_on_the_results": {"notes": ["Because of the f moments of Pu, none of the figures below is given as a value.", "They are fitted to E = −Σ J e·e over pairs of unit vectors, so a positive J favours parallel spins. There are 3 couplings, out to 8.8 Å, which take in those of longer bonds. The fit misses the energies by 0.00 meV per spin, where those energies span 0.02 meV per spin. The spins are Pu 4.0 μB, by the orders' net moments. Spin–orbit coupling is left out, and the functional describes the f moments of Pu badly, so what follows may be far from the truth.", "No coupling reaches 0.01 meV, so its spins are as good as free, and there are no values.", "The remaining notes are on the crystal's structure and ground state.", "The crystal lies 99 meV per atom above another structure of this formula, one built by analogy with a form of KNaThF₆, in space group P-3.", "The ground state's moments on plutonium are the spins alone, without the orbital moments that spin–orbit coupling brings. The real moments on plutonium, and their order, may be quite different, or they may vanish.", "The magnetic order is undecided, since the lowest states are too close to rank with confidence.", "An order of the f orbitals strains the crystal by up to 1.5% and shifts atoms by up to 0.05 Å, which is averaged out in the structure that is given."]}, "run_times": {"this_property": ["r²SCAN+U single point, 2 runs (18 atoms, 48 k-points, spin-polarised): 1.8 to 2.9 min each on 4 vCPUs (Intel Xeon).", "r²SCAN+U single point, 8 runs (36 atoms, spin-polarised): from 49 s (16 k-points) to 1.7 min (32 k-points) on 16 vCPUs (Intel Xeon), summing to 9.7 min.", "Together these used 2.9 vCPU-hours."]}}